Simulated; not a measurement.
{"formula": "Ti2CrAg", "space_group": "P4/mmm", "property": "optical response and colour of a metal", "method": {"name": "r²SCAN", "program": "dft", "known_error": "In our tests on 21 metals, its reflectance near 633 nm missed the measured one by 4 percentage points in the median, but by 19 to 28 in copper, TiN and AuAl₂, and in an earlier test by 38 in VN."}, "notes": ["The spectrum is that of independent particles, without local fields or spin–orbit coupling. The free electrons' damping isn't calculated, but taken as 0.1 eV. The transitions between bands are smeared by 0.1 eV, and their lifetimes, which would smooth peaks and dips, are left out.", "A reflectance is a flat surface's at normal incidence, and the colour is that of its mirror reflection in daylight. They and ε are means over polarisations. The film is free-standing and has that mean ε, and the sunlight is AM1.5G. The sphere is far smaller than the wavelength, and a value for a range is a mean over photon energy. The dip is the lowest clear local minimum from 390 to 750 nm, and its place is only rough.", "r²SCAN puts the filled d bands of Ag too high, so any transitions from them begin too low, in a true metal by some tenths of an eV. These are the figures of the magnetic order that is given, and can change much with that order. The plasma energy and colour can be far off if the moments are false.", "The lowest plasmon is taken as the first energy at which ε₁ rises through zero with an ε₂ under 2, or under 5 if that zero is sharp. The strongest peak of energy loss can lie far higher. Over 8 eV ε₁ often grazes zero, so the plasmon can be many eV wide, and another zero could have counted. Its energy hasn't been tested against measurement.", "The remaining notes are on the crystal's structure and ground state.", "r²SCAN puts the magnetic metals Cr, Fe and Co too low in energy beside many of their compounds, so one that has been made can seem unstable, most of all where that element is among its competing phases.", "r²SCAN can give a metal moments that are too large, or that the real one lacks, and can choose the wrong order."], "structure": {"cell": {"a": 2.949, "c": 7.401}, "sites": [["Ti", "2g", 0, 0, 0.2239], ["Cr", "1c", 0.5, 0.5, 0], ["Ag", "1d", 0.5, 0.5, 0.5]], "relaxed_in": "r²SCAN", "starting_structure": "a calculated one from the Alexandria database"}, "values": {"unscreened_plasma_energy_of_free_electrons_eV": 3.82, "least_unscreened_plasma_energy_over_polarisations_eV": 3.02, "polarisation_of_plasmon_and_onset": "across c", "lowest_plasmon_eV": 11.23, "interband_onset_eV": null, "reflectance_percent": {"450 nm": 52, "550 nm": 54, "633 nm": 57, "650 nm": 57}, "permittivity_at_633_nm": {"ε1": -0.5, "ε2": 24}, "dip_in_reflectance": {"wavelength_nm": 420, "reflectance_percent": 51}, "interband_ε2": {"0.5 eV": 41, "0.75 eV": 37, "1 eV": 29, "1.25 eV": 32, "1.5 eV": 29, "2 eV": 23, "3 eV": 16, "5 eV": 6.3}, "plasmonic_quality_−ε1/ε2_at_633_nm": 0.02, "colour_CIELAB": {"L*": 79, "a*": 1, "b*": 2, "C*": 3}, "sunlight_absorbed_by_an_opaque_piece_percent": 43, "daylight_through_a_10_nm_film_percent": 21, "width_of_hyperbolic_range_eV": 0.0, "absorption_of_a_small_sphere_in_water_um2_per_um3": {"400 to 700 nm": 13, "700 to 1350 nm": 4.6}, "mean_interband_ε2_from_800_to_2500_nm": 33}, "ground_state": {"method": "r²SCAN", "program": "dft", "energy_above_hull_meV_per_atom": 76, "magnetic_order": "ferrimagnetic"}, "notes_on_the_results": {"notes": ["The free electrons' plasma energy is 3.82 eV (4.2 across c and 3.0 along c). The plasmon is given for light polarised across c, where the crystal conducts best. That polarisation's ε₁ first rises through zero at 0.94 eV, but with an ε₂ of 29 that is too damped to count as a plasmon. The lowest zero that is sharp, or has little loss, is the plasmon at 11.23 eV.", "For light polarised across c, the ε₂ of the transitions between bands is already over 1 at 0.3 eV, the lowest energy that is looked at, so no onset is given. A clear window, in which it stays under 1 just above the plasmon, is looked for only where the plasmon lies under 5 eV.", "At 633 nm, by axis, ε is −1.3 + 26i across c and 1.0 + 22i along c. Depending on the polarisation, it reflects 58% across c and 54% along c, a contrast of 4 points.", "The absorption of a small sphere of it in water has no strong, clear peak between 0.5 and 5 eV, but rises to 84 μm² per μm³ by 5 eV. The sphere's plasmon needs ε₁ near −3.5 and a small ε₂.", "From 2.67 eV to 3.33 eV, ε₁ is negative for one polarisation and positive for another, and that is the widest of several such stretches. But to count as hyperbolic it has to be larger in size than ε₂ in both, and no such range is 0.05 eV wide. Within that stretch it comes nearest at 2.96 eV, where ε is −3.0 + 16i across c and 4.6 + 15i along c."]}, "run_times": {"this_property": ["r²SCAN single point with independent-particle optics (4 atoms, 3,072 k-points, 1,536-point k-mesh for the optics, 66 bands, k·p interpolation between the k-points, spin-polarised): 3.0 min on 4 vCPUs (Intel Xeon)."]}}